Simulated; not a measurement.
{"formula": "V5W4Pd", "space_group": "P4/mmm", "property": "relaxed structure and formation energy", "method": {"name": "r²SCAN", "program": "dft", "known_error": "On magnetic metals in our tests, it missed measured formation enthalpies by 0.08 eV per atom and volumes by 2% on average. Its competing phases and elements may have used any of our builds. Put on one zero, their energies agreed within 0.13 meV per atom in nine of ten, but about one magnetic run in fifty ended in another state."}, "notes": ["A learned potential took the relaxation's first steps, and DFT finished it. No distortion of lower symmetry was looked for, except any that an order of spins or orbitals brings, so the crystal may be unstable against one.", "The values with spin–orbit coupling rest on a further run, with no atom moved and the spins started along c. All the others leave it out.", "The hull is built from a list of measured and predicted phases of these elements, in the same method. Most of those were relaxed by a learned potential and then loosely by DFT, which in a few left the potential's cell as it was.", "In our tests the cohesive energies of 22 transition metals missed by 0.4 eV per atom on average, and a compound carries its elements' errors in proportion.", "The states at the Fermi level are averaged over about 0.1 eV.", "A label such as V1 counts that element's sites, in the structure's order.", "The formation energy is relative to bcc V, bcc W and fcc Pd (ferromagnetic in r²SCAN, unlike the real metal; the moments lower that metal by about 10 meV per Pd atom).", "Our list of phases has no other structure of this formula, so none was compared.", "r²SCAN can give a metal moments that are too large, or that the real one lacks, and can choose the wrong order."], "caution": "Some of these results are doubtful; see the notes after them.", "values": {"formation_energy_eV_per_atom": -0.08, "energy_above_hull_meV_per_atom": 44, "cohesive_energy_eV_per_atom": 6.01, "band_gap_eV": 0.0, "states_at_fermi_level_per_eV_per_atom": 0.8, "unenhanced_sommerfeld_coefficient_mJ_per_K2_per_mol_of_atoms": 1.89, "density_g_per_cm3": 12.58, "volume_Å3_per_atom": 14.47, "magnetic_order": "ferromagnetic", "kind_of_order_is_decided_in_this_method": false, "net_moment_μB_per_formula_unit": 1.56, "formation_energy_with_spin_orbit_eV_per_atom": -0.07, "band_gap_with_spin_orbit_eV": 0.0, "states_at_fermi_level_with_spin_orbit_per_eV_per_atom": 0.8, "dimensions_of_bonding": 3, "is_polar": false, "nearest_neighbours_Å": {"V–W": 2.61, "V–Pd": 2.7}, "neighbours": {"V1": "8 W at 2.66 Å and 6 V at 3.07 Å", "V2": "8 W (4 at 2.66 and 4 at 2.67 Å) and 6 V (1 at 2.98 and 5 at 3.07 Å)", "V3": "4 W at 2.61 Å, 4 Pd at 2.70 Å and 6 V (1 at 2.98, 4 at 3.07 and 1 at 3.20 Å)", "W1": "8 V (4 at 2.66 and 4 at 2.67 Å) and 6 W (1 at 3.05, 4 at 3.07 and 1 at 3.08 Å)", "W2": "8 V (4 at 2.61 and 4 at 2.66 Å), 1 Pd at 3.05 Å and 5 W (4 at 3.07 and 1 at 3.08 Å)", "Pd": "8 V at 2.70 Å, 2 W at 3.05 Å and 4 Pd at 3.07 Å"}, "lowest_mixture_of_other_formulas": [{"formula": "V4W5", "space_group": "C2/m", "share_of_atoms": 0.72, "formation_energy_eV_per_atom": -0.09, "structure_is_from": "OQMD"}, {"formula": "V3Pd2", "space_group": "I4/mmm", "share_of_atoms": 0.229, "formation_energy_eV_per_atom": -0.228, "structure_is_from": "OQMD"}, {"formula": "V5Pd", "space_group": "C2/m", "share_of_atoms": 0.051, "formation_energy_eV_per_atom": -0.126, "structure_is_by_analogy": true}], "energy_above_that_mixture_meV_per_atom": 44}, "structure": {"cell": {"a": 3.074, "c": 15.307}, "sites": [["V", "1a", 0, 0, 0], ["V", "2g", 0, 0, 0.2006], ["V", "2g", 0, 0, 0.3955], ["W", "2h", 0.5, 0.5, 0.0997], ["W", "2h", 0.5, 0.5, 0.3007], ["Pd", "1d", 0.5, 0.5, 0.5]], "relaxed_in": "r²SCAN", "before_relaxation": {"source": "a calculated one from the Alexandria database", "space_group": "P4/mmm", "cell": {"a": 3.097, "c": 15.34}, "sites": [["V", "1a", 0, 0, 0], ["V", "2g", 0, 0, 0.2007], ["V", "2g", 0, 0, 0.3948], ["W", "2h", 0.5, 0.5, 0.0998], ["W", "2h", 0.5, 0.5, 0.3013], ["Pd", "1d", 0.5, 0.5, 0.5]]}}, "notes_on_the_results": {"notes": ["The magnetic order is undecided, since the lowest states are too close to rank with confidence."]}, "run_times": {"relaxation_and_ground_state": ["The learned potential PET-OMat, first guess at the structure, which DFT may not use (10 atoms): 13 s on 4 vCPUs (AMD EPYC).", "r²SCAN single point, 7 runs (10 atoms): from 9 s (256 k-points, light settings) to 27 s (256 k-points, spin-polarised, light settings) on 4 vCPUs (AMD EPYC), summing to 1.9 min.", "r²SCAN single point, 10 runs (spin-polarised): from 13 s (20 atoms, 128 k-points, light settings) to 45 s (40 atoms, 64 k-points, light settings) on 16 vCPUs (AMD EPYC), summing to 3.6 min.", "r²SCAN relaxation, 3 runs (spin-polarised): from 15 s (10 atoms, 288 k-points, 5 steps) to 50 s (20 atoms, 338 k-points, 4 steps) on 16 vCPUs (AMD EPYC), summing to 85 s.", "r²SCAN single point with band energies (10 atoms, 676 k-points, bands at 162 k-points, spin-polarised): 22 s on 16 vCPUs (AMD EPYC).", "r²SCAN single point with density of states (10 atoms, 162 k-points, 1,296-point k-mesh for the density of states, spin-polarised): 17 s on 16 vCPUs (AMD EPYC).", "r²SCAN+SOC single point with density of states (10 atoms, 162 k-points, 1,296-point k-mesh for the density of states): 35 s on 16 vCPUs (AMD EPYC).", "Together these used 1.8 vCPU-hours."]}}